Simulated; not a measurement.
{"film": "organosilicate glass (SiCOH) with one methyl group to each Si", "guest": "Be", "method": "Plane-wave PAW DFT in our DFT code, at Γ, in fixed periodic cells with one added atom of the guest. Many starts were proposed by a learned potential, and r²SCAN found every structure here, with a cutoff of 330 eV, coarse grids and a held total spin. Energies are single points at those structures, with a free spin and the program's search for lower electronic states, in r²SCAN, r²SCAN+rVV10 and PBEsol at 570 eV, and in HSE06 and DD-PBE0 at 510 eV. (The cutoffs are smooth, and the program's warnings quote their upper ends, 10% higher.) Another method may prefer another site, spin or path than r²SCAN's. DD-PBE0 is PBE0 with 1/ε∞ of exact exchange, here 0.47. A full shell with a wide gap was tested for a magnetic state only in r²SCAN. There is no spin–orbit coupling, and no thermal or zero-point term. A cell's highest filled and lowest empty Kohn–Sham levels are given where they lie at the guest, shifted for its images, which can put them outside the gap.", "cells": "The film is modelled by 5 periodic cells, with no surface, which were chosen from 12 for a low energy and a wide gap. Each was built from chosen groups, with no dangling bond, by Wooten, Winer and Weaire's bond switching on our own rough springs, at a chosen 1.3 g/cm³, so its chemistry is assumed, and a deposited film has more defects. The learned potential PET-MAD-S 1.6 then relaxed each, with or without a brief anneal, and kept whichever of 70 or more local disturbances lowered it, and r²SCAN+rVV10 relaxed it to zero stress. This record uses 3 of them.", "check_against_measurements": "We found no measured energy of solution or charge level to check these against. Ten ions' bonds in silica, two silicate glasses and As₂Se₃ were a mean of 3.7% from those in X-ray absorption, and mostly too long, which missed our mark of 3%. The measured ions have compensating charges nearby, which these lack, and six are in a glass of another composition.", "known_errors": "Cells scatter by a median 0.14 eV, and in 10 trials another seed's first search moved the stablest energy by a mean of 0.15 eV (each about 6% of a typical one), and at worst by 0.65 eV. In cells four times as large, 9 energies at charge +1 moved by a mean of 0.02 eV (about 1%), 16 at +2 by 0.10 eV (2%), and 10 at higher charges by 0.25 eV (5%), and at worst by 0.53 eV. About a tenth of charged sites have a potential that is centred away from the guest, and can be further off. VASP's r²SCAN, at the same structures, differed from 21 energies of solution by a mean of 0.04 eV (1.5%). A search twice as hard found a site over 0.1 eV lower for 16 of 81 charges, and ended that much higher for 3. Real films have rarer and deeper sites, and other defects, than a few small cells do, and their density may differ.", "film_alone": {"atoms_in_a_cell": {"Si": 22, "C": 22, "O": 33, "H": 66}, "density_g_per_cm3": 1.5, "r²SCAN_permittivity_at_Γ_as_a_median_of_three_cells": {"static": 3.07, "optical": 2.14}, "gap_at_Γ_eV": {"r²SCAN": 6.06, "r²SCAN+rVV10": 5.91, "PBEsol": 5.47, "HSE06": 6.88, "DD-PBE0": 9.55}}, "definitions": "An energy of solution is that of moving one atom from its own crystal (hcp Be, relaxed in each semilocal method on a dense mesh), or from the vacuum, to the lowest site found in a cell. Any electrons go to or from the middle of that method's gap. A real contact sets another Fermi level, and each eV higher adds the charge × 1 eV, so a negative energy needn't mean that the metal dissolves. A charge is the whole cell's, and needn't be the guest's oxidation state. Its images are corrected by Kumagai and Oba's scheme. Charges from 0 to +2 were tried. A learned potential relaxed over 100 starts in a cell, in its voids and its bonds, and at each charge r²SCAN relaxed the lowest few and some others. The guest replaces no atom, so a slow reaction with the film could end lower. A charge has values only if r²SCAN leaves no loose electron, hole or spin in the film in at least half of the cells, though the film's own bonds may take up or give a pair of electrons. A level under 0 or over the gap lies in a band. Two of the film's atoms count as bonded up to 0.33 Å over their covalent radii's sum, unless both are Si, Ge, B or P and they share two or more N, O or C neighbours. A bond is listed as broken or made only if their distance also changes by over 0.5 Å, and a metal's contacts with metals, Si or Ge aren't listed.", "stablest_charge_at_mid-gap": {"r²SCAN": "0", "r²SCAN+rVV10": "0", "PBEsol": "0", "HSE06": "0", "DD-PBE0": "0"}, "its_mean_energy_of_solution_eV": {"from_its_crystal": {"r²SCAN": 0.72, "r²SCAN+rVV10": 0.69, "PBEsol": 0.77}, "from_the_free_atom": {"r²SCAN": -3.07, "r²SCAN+rVV10": -3.19, "PBEsol": -3.21, "HSE06": -2.86, "DD-PBE0": -2.79}}, "mean_charge_levels_over_the_valence_edge_eV": {"r²SCAN": {"+2/0": 2.36}, "r²SCAN+rVV10": {"+2/0": 2.36}, "PBEsol": {"+2/0": 2.2}, "HSE06": {"+2/0": 3.03}, "DD-PBE0": {"+2/0": 4.65}}, "methods_agree_on": {"the_stablest_charge": true, "the_sign_from_its_crystal": true, "the_sign_from_the_free_atom": true}, "by_charge": {"0": {"mean_from_its_crystal_eV": {"r²SCAN": 0.72, "r²SCAN+rVV10": 0.69, "PBEsol": 0.77}, "mean_from_the_free_atom_eV": {"r²SCAN": -3.07, "r²SCAN+rVV10": -3.19, "PBEsol": -3.21, "HSE06": -2.86, "DD-PBE0": -2.79}, "r²SCAN_lowest_sites": {"cell 1": {"from_its_crystal_eV": 0.5, "film's_bonds_changed": {"broken": {"Si–O": 2, "C–H": 1}, "made": {"Si–H": 1, "Si–C": 1}}, "neighbours_Å": "O 1.47, O 1.48, O 1.72", "guest's_Bader_charge_e": 1.76, "cell's_moment_μB": 0, "atoms_within_3.6_Å_of_the_guest_xyz": "O 1.41 -0.41 0.02; O -1.12 -0.18 -0.95; O -0.36 0.95 1.39; H -0.89 2.70 -0.30; Si -1.31 2.32 1.06; Si 0.37 0.47 2.83; Si 2.40 -1.61 -0.33; Si -2.60 -0.64 -1.34; O 0.33 -1.14 2.79; O 1.56 -3.02 -0.38; H -2.83 -1.92 0.70; H -0.05 2.16 -2.78; O 1.87 1.05 2.82; O -2.86 1.85 1.11"}, "cell 2": {"from_its_crystal_eV": 0.79, "film's_bonds_changed": {"broken": {"Si–O": 1, "C–H": 1}, "made": {"Si–H": 1}}, "neighbours_Å": "O 1.47, C 1.72, O 1.75", "guest's_Bader_charge_e": 1.74, "cell's_moment_μB": 0, "highest_filled_level": {"over_the_film's_valence_edge_eV": 0.83, "share_on_the_guest": 0.14}, "atoms_within_3.6_Å_of_the_guest_xyz": "O 1.21 -0.78 0.27; C -0.49 1.55 0.55; O -1.20 -0.89 -0.92; H 0.32 1.93 1.19; H -1.37 1.46 1.19; O 0.48 0.27 -2.46; Si -0.68 -0.84 -2.53; H 2.57 1.40 -0.04; Si 2.16 -1.84 0.96; Si -2.28 -1.95 -0.19; Si -0.85 2.81 -0.70; H -0.91 -0.50 2.97; H 0.48 0.57 3.19; O -1.36 -3.07 0.50; O -3.09 -1.18 0.98; O 0.17 2.83 -1.98; Si 0.99 1.78 -2.89"}, "cell 3": {"from_its_crystal_eV": 0.88, "film's_bonds_changed": {"broken": {"Si–O": 2}, "made": {"Si–Si": 1}}, "neighbours_Å": "O 1.48, O 1.51, O 1.68", "cell's_moment_μB": 0, "atoms_within_3.6_Å_of_the_guest_xyz": "O 1.04 0.50 0.92; O 0.03 -1.08 -1.05; O -1.40 0.93 -0.08; Si 0.31 -0.55 -2.54; H 0.90 -1.84 1.76; O -0.54 0.89 -2.62; Si -1.86 1.25 -1.72; Si -1.98 1.62 1.35; H -0.40 0.46 2.84; Si 1.97 1.67 1.48; C -1.47 0.59 2.78; H 2.53 0.40 -2.09; H -1.94 -0.40 2.71; H 3.07 -1.51 -0.04; O 1.75 3.02 0.55; C 2.11 -0.27 -2.83"}}}, "+1": {"mean_from_its_crystal_eV": {"r²SCAN": 2.14, "r²SCAN+rVV10": 2.01, "PBEsol": 2.17}, "mean_from_the_free_atom_eV": {"r²SCAN": -1.66, "r²SCAN+rVV10": -1.88, "PBEsol": -1.81, "HSE06": -1.62, "DD-PBE0": -1.79}, "r²SCAN_lowest_sites": {"cell 1": {"from_its_crystal_eV": 2.02, "charge_correction_in_that_eV": 0.53, "film's_bonds_changed": {"broken": {"Si–O": 1}}, "neighbours_Å": "O 1.48, O 1.72, O 1.73, O 1.80", "guest's_Bader_charge_e": 1.77, "cell's_moment_μB": 1.0, "atoms_within_3.6_Å_of_the_guest_xyz": "O -0.43 0.01 1.41; O -0.85 -1.12 -1.00; O 1.69 0.10 -0.37; O -0.10 1.54 -0.93; Si 1.54 1.57 -1.17; Si -2.53 -0.81 -0.90; O -2.57 0.81 -0.92; Si -0.05 0.50 2.91; Si -1.64 2.03 -1.43; Si -0.03 -2.34 -1.87; Si 2.97 -0.62 0.49; O 2.30 -1.92 1.19; O 0.98 -2.99 -0.80; O 1.40 1.24 2.84; O -3.11 -1.37 0.48"}, "cell 2": {"from_its_crystal_eV": 2.18, "charge_correction_in_that_eV": 0.54, "film's_bonds_changed": {"broken": {"Si–O": 1}}, "neighbours_Å": "O 1.46, O 1.61, O 1.65", "guest's_Bader_charge_e": 1.76, "cell's_moment_μB": 1.0, "highest_filled_level": {"over_the_film's_valence_edge_eV": 0.15, "share_on_the_guest": 0.01}, "lowest_empty_level": {"over_the_film's_valence_edge_eV": 2.75, "share_on_the_guest": 0.01}, "atoms_within_3.6_Å_of_the_guest_xyz": "O 0.99 -0.52 0.94; O -0.39 -0.76 -1.37; O -0.60 1.53 0.12; Si 1.76 0.46 1.98; H -1.79 -1.34 1.54; Si -1.55 2.04 -1.22; Si -0.07 0.10 -2.86; Si -0.30 2.48 1.56; O 0.58 1.50 2.50; Si -0.71 -2.46 -1.53; O -0.66 1.58 -2.50; H 2.13 0.78 -2.15; H 2.61 2.03 0.29; H 0.98 -3.18 0.09; H -3.07 -1.28 0.30; H -0.64 -3.18 0.82; H -3.04 0.12 -1.47; C -0.08 -3.39 -0.09; C -2.87 -1.31 1.37; C 1.77 0.23 -3.02; C 3.06 1.44 1.10; C -3.16 1.17 -1.22"}, "cell 3": {"from_its_crystal_eV": 2.21, "charge_correction_in_that_eV": 0.53, "film's_bonds_changed": {"broken": {"Si–O": 1}}, "neighbours_Å": "O 1.45, O 1.61, O 1.63", "guest's_Bader_charge_e": 1.76, "cell's_moment_μB": 1.0, "guest's_Hirshfeld_moment_μB": 0.01, "highest_filled_level": {"over_the_film's_valence_edge_eV": 0.99, "share_on_the_guest": 0.01}, "lowest_empty_level": {"over_the_film's_valence_edge_eV": 3.54, "share_on_the_guest": 0.01}, "atoms_within_3.6_Å_of_the_guest_xyz": "O 1.44 0.04 -0.05; O -0.60 0.49 1.41; O -0.99 -0.42 -1.22; H -1.52 2.36 -0.06; Si 0.60 1.26 2.44; Si -0.59 -1.87 -2.10; Si -2.34 0.57 -1.62; O 0.75 -2.42 -1.41; Si 2.92 0.07 -0.67; Si -2.06 0.18 2.27; C -1.89 2.28 -1.08; O 1.29 2.45 1.57; O -2.87 -0.92 1.40; H -1.13 2.68 -1.75; H 2.47 -0.33 2.37; C 1.72 -0.05 3.11"}}}, "+2": {"mean_from_its_crystal_eV": {"r²SCAN": 2.07, "r²SCAN+rVV10": 1.87, "PBEsol": 1.84}, "mean_from_the_free_atom_eV": {"r²SCAN": -1.73, "r²SCAN+rVV10": -2.01, "PBEsol": -2.14, "HSE06": -2.05, "DD-PBE0": -2.55}, "r²SCAN_lowest_sites": {"cell 1": {"from_its_crystal_eV": 1.66, "charge_correction_in_that_eV": 2.08, "film's_bonds_changed": "none", "neighbours_Å": "O 1.68, O 1.68, O 1.69, O 1.73", "guest's_Bader_charge_e": 1.78, "cell's_moment_μB": 0, "atoms_within_3.6_Å_of_the_guest_xyz": "O -0.76 -1.05 -1.08; O -0.69 -0.15 1.53; O 1.66 0.11 -0.25; O -0.09 1.57 -0.73; Si 1.57 1.61 -1.05; Si -2.46 -0.75 -1.08; O -2.53 0.86 -1.10; Si -1.56 2.13 -1.39; Si 0.05 -2.31 -1.95; Si 0.01 0.53 2.99; Si -2.17 -1.06 1.84; O 1.49 0.94 2.55; O -2.87 -1.26 0.39; Si 3.08 -0.64 0.39; O 1.06 -2.95 -0.88; O 2.51 -1.99 1.07; O 1.89 1.46 -2.60"}, "cell 2": {"from_its_crystal_eV": 2.67, "charge_correction_in_that_eV": 2.07, "film's_bonds_changed": "none", "neighbours_Å": "O 1.62, O 1.63, O 1.68, O 1.75", "guest's_Bader_charge_e": 1.77, "cell's_moment_μB": 0, "atoms_within_3.6_Å_of_the_guest_xyz": "O 0.46 -1.46 -0.53; O 1.21 1.09 0.02; O -1.26 0.62 -0.93; O -0.73 -0.81 1.37; Si -0.54 -2.29 0.53; O -0.80 2.31 0.94; Si -2.05 1.65 0.15; Si 0.83 2.34 1.14; Si 1.27 -1.36 -2.02; O 0.16 -0.50 -2.85; Si -1.13 0.49 -2.66; Si 2.56 1.11 -1.05; O 2.53 -0.39 -1.68; Si -2.09 -0.25 2.27; O -2.84 0.64 1.14; H -2.71 -1.97 -0.58; H 0.89 0.98 3.17; C -2.10 -2.82 -0.27; C 1.49 1.77 2.74"}, "cell 3": {"from_its_crystal_eV": 1.87, "charge_correction_in_that_eV": 2.13, "film's_bonds_changed": "none", "neighbours_Å": "O 1.66, O 1.67, O 1.68, O 1.69", "guest's_Bader_charge_e": 1.78, "cell's_moment_μB": 0, "atoms_within_3.6_Å_of_the_guest_xyz": "O -1.20 0.09 -1.14; O 1.46 0.72 0.37; O -0.57 0.55 1.48; O 0.44 -1.48 -0.70; Si -0.91 -1.48 -1.72; Si 0.92 1.26 1.88; Si 3.06 0.47 -0.17; Si 1.96 -2.28 -0.85; Si -2.56 1.10 -1.45; H -1.48 2.77 0.02; Si -1.97 0.51 2.50; O 3.03 -1.08 -0.61; H -2.25 -2.64 -0.07; O -3.01 -0.41 1.68; O 0.89 2.85 1.84; C -2.06 2.78 -0.91"}}}}, "doubts": ["Some of these results are doubtful; see the notes after them."], "notes_on_the_results": {"doubts": ["No lower charge than the stablest was tried.", "At charge +1 in cell 1, in r²SCAN, r²SCAN+rVV10, PBEsol, HSE06 and DD-PBE0, much of the spin lies in the film, away from the guest."]}, "run_times": ["the guest's starting places, by geometry alone, 3 runs: 17 to 23 s each on 4 vCPUs (AMD EPYC 9755).", "relaxations with a learned potential, and not DFT, 18 runs (144 atoms): 8 to 46 s each on one shared H100.", "relaxations at each charge, in r²SCAN at the searches' cutoff, in our DFT code, 3 runs (144 atoms): 38 to 64 s each on one H100.", "single points in r²SCAN, then r²SCAN+rVV10, then PBEsol, with the search for lower states, in our DFT code, 12 runs (143 to 144 atoms): 48 to 296 s each on 8 vCPUs (AMD EPYC, AMD EPYC 9755, Intel Xeon).", "single points in HSE06, then DD-PBE0, with the search for lower states, in our DFT code, 3 runs (143 atoms): 13 to 17 s each on one H200.", "relaxations at each charge, in r²SCAN at the searches' cutoff, in our DFT code, 3 runs (144 atoms): 159 to 357 s each on 4 vCPUs (AMD EPYC 9755).", "single points in HSE06, then DD-PBE0, with the search for lower states, in our DFT code, 9 runs (144 atoms): 15 to 26 s each on one H100.", "relaxations of the film with the guest taken out, in r²SCAN at the searches' cutoff, in our DFT code, 3 runs (143 atoms): 402 to 580 s each on 4 vCPUs (AMD EPYC 9755).", "single points in r²SCAN, with the search for lower states, in our DFT code, 3 runs (143 atoms): 56 to 106 s each on 8 vCPUs (AMD EPYC 9755).", "the free atom in r²SCAN, in our DFT code (1 atoms): 161 s on 8 vCPUs (AMD EPYC).", "the free atom in r²SCAN+rVV10, in our DFT code (1 atoms): 165 s on 8 vCPUs (AMD EPYC).", "the free atom in PBEsol, in our DFT code (1 atoms): 28 s on 8 vCPUs (AMD EPYC).", "the free atom in HSE06, in our DFT code (1 atoms): 61 s on 8 vCPUs (AMD EPYC).", "the free atom in DD-PBE0, in our DFT code (1 atoms): 83 s on 8 vCPUs (AMD EPYC).", "the guest's own crystal, relaxed in r²SCAN, in our DFT code (2 atoms): 19 s on 8 vCPUs (AMD EPYC).", "the guest's own crystal, relaxed in r²SCAN+rVV10, in our DFT code (2 atoms): 23 s on 8 vCPUs (AMD EPYC).", "the guest's own crystal, relaxed in PBEsol, in our DFT code (2 atoms): 16 s on 8 vCPUs (AMD EPYC)."]}